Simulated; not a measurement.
{"formula": "Zr4CoP", "space_group": "P4/mcc", "property": "surface energy and work function", "of": {"face": "(1 0 1)", "termination": "2 Zr, with CoP at 0.36 Å beneath it as cut"}, "method": {"name": "r²SCAN on a slab", "program": "dft", "known_error": "In our r²SCAN tests on four faces of Fe and Ni, work functions were 0.25 to 1.0 eV too low, and Fe's mean surface energy matched measurement; other magnets' are untested."}, "notes": ["The slab was started in the crystal's magnetic order, and no other was tried at the face.", "The surface stress is rough: in our test on one face of a metal, it went from 0.8 to 1.9 N/m with the mesh and the thickness.", "The slab is bare and stoichiometric. A learned potential (PET-OMat) chose its cut and starting positions, from which r²SCAN relaxed it. A reconstruction may have been missed, and no other thickness was tried.", "The remaining notes are on the crystal's structure and ground state.", "r²SCAN puts the magnetic metals Cr, Fe and Co too low in energy beside many of their compounds, so one that has been made can seem unstable, most of all where that element is among its competing phases."], "caution": "Some of these results are doubtful; see the notes after them.", "structure": {"cell": {"a": 6.387, "c": 5.46}, "sites": [["Zr", "8m", 0.1592, 0.3307, 0], ["Co", "2a", 0, 0, 0.25], ["P", "2c", 0.5, 0.5, 0.25]], "relaxed_in": "r²SCAN", "starting_structure": "a calculated one from the Materials Project", "slab": {"atoms": 36, "thickness_A": 12.4, "surface_cell": {"a": 6.39, "b": 8.4, "gamma": 90.0}}}, "values": {"surface_energy_J_per_m2": 1.77, "work_function_eV": 3.5, "tensile_surface_stress_averaged_over_directions_N_per_m": 1.8, "outer_atoms_move_out_from_slab_middle_A": {"Zr": -0.15}}, "ground_state": {"method": "r²SCAN", "program": "dft", "energy_above_hull_meV_per_atom": 117, "magnetic_order": "ferrimagnetic", "kind_of_order_is_decided_in_this_method": false}, "notes_on_the_results": {"notes": ["Those differ slightly, which adds to the error of any difference between the runs, and can by itself fail a check.", "The cut breaks 33.5 Zr–Zr (2.97 to 3.48 Å), 7.5 Zr–Co (2.71 Å), 7.5 Zr–P (2.79 Å), 1.9 Co–Co (2.73 Å) and 1.9 P–P (2.73 Å) bonds per nm², for the two new faces together.", "The remaining notes are on the crystal's structure and ground state.", "The magnetic order is undecided, since the lowest states are too close to rank with confidence. DFT often gives a metal weak moments that the real one lacks, so this one's may not be real."]}, "run_times": {"this_property": ["The learned potential PET-OMat, first guess at the structure, which DFT may not use (12 atoms): 11 s on 4 vCPUs (Intel Xeon).", "The learned potential PET-OMat, screening and relaxations of candidate slabs, 4 runs (at most 96 atoms): from 34 s (1 face) to 2.2 min (13 faces) on 16 vCPUs, summing to 4.6 min.", "r²SCAN relaxation in a fixed cell, 6 runs (spin-polarised, cell with vacuum): from 1.7 min (24 atoms, 42 k-points, 6 steps) to 15 min (48 atoms, 18 k-points, 10 steps) on 16 vCPUs, summing to 38 min.", "r²SCAN single point, 14 runs: from 32 s (12 atoms, 990 k-points) to 6.5 min (36 atoms, 63 k-points, spin-polarised, cell with vacuum) on 16 vCPUs, summing to 28 min.", "r²SCAN relaxation in a fixed cell, with its SCF unconverged (24 atoms, 36 k-points, spin-polarised, cell with vacuum): 5.0 min on 16 vCPUs (AMD EPYC).", "r²SCAN relaxation in a fixed cell (24 atoms, 36 k-points, spin-polarised, cell with vacuum, 6 steps): 28 min on 16 vCPUs (AMD EPYC).", "Together these used 28 vCPU-hours.", "These runs were for 5 cuts of its faces together."]}}